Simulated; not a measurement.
{"formula": "Ir(SH)Se", "space_group": "P3m1", "property": "band gap", "method": {"name": "HSE06, without phonons or spin–orbit coupling, but for the values that name the coupling", "program": "dft", "known_error": "In our tests on nine compounds of Pd, Pt or Ir without moments, none an oxide, fluoride or chloride, HSE06 missed the measured gap by 0.3 eV on average, either way."}, "notes": ["In our tests on eight semiconductors of Ru or Ir, HSE06's gaps were 0.3 eV wider than measured on average, and r²SCAN's were the nearer in six.", "HSE06's band edges were sought on its k-mesh, at points where the ground state's bands lie at or near their edges, and where its own levels pointed to a narrower gap. So a place that symmetry doesn't fix is usually taken from those bands, and is only rough.", "The change that spin–orbit coupling makes to the gap is from HSE06 made self-consistent with it.", "Coordinates of k are in the reciprocal axes of the conventional cell."], "caution": "The crystal's structure or ground state is in some doubt; see the notes after the results.", "structure": {"cell": {"a": 3.685, "c": 5.588}, "sites": [["Ir", "1a", 0, 0, 0], ["H", "1b", "1/3", "2/3", 0.4251], ["Se", "1c", "2/3", "1/3", 0.7626], ["S", "1b", "1/3", "2/3", 0.1815]], "relaxed_in": "r²SCAN+rVV10", "starting_structure": "a calculated one from the Alexandria database"}, "values": {"band_gap_eV": 2.36, "gap_type": "indirect", "valence_top_at": "near k = (0, 0.17, 0.38)", "conduction_bottom_at": "K", "least_direct_gap_eV": 2.62, "least_direct_gap_at": "near k = (0, 0.25, 0.28)", "band_gap_with_spin_orbit_eV": 2.15, "least_direct_gap_with_spin_orbit_eV": 2.49}, "ground_state": {"method": "r²SCAN+rVV10", "program": "dft", "energy_above_hull_meV_per_atom": 31, "band_gap_eV": 1.59, "band_gap_with_spin_orbit_eV": 1.4, "magnetic_order": "none"}, "notes_on_the_results": {"notes": ["The remaining notes are on the crystal's structure and ground state.", "The crystal's relaxation moved far from the starting structure.", "The crystal's relaxation began in space group Cm with 4 atoms in the primitive cell, and ended within 0.03 Å of the higher symmetry of space group P3m1."]}, "run_times": {"this_property": ["HSE06 single point with band energies, 2 runs (4 atoms): 7 s (64 k-points, bands at 4 k-points) and 10 s (144 k-points, bands at 10 k-points) on 16 vCPUs (Intel Xeon).", "HSE06+SOC single point with band energies (4 atoms, 64 k-points, bands at 4 k-points): 66 s on 16 vCPUs (Intel Xeon).", "Together these used 22 vCPU-minutes."]}}